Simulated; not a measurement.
{"material": "amorphous Sb₈Te₈₂Se₁₀", "family": "selector and phase-change alloys", "design": {"base": "Te", "second": "Sb", "second_percent": 8, "third": "Se", "third_percent": 10, "fourth": null, "fourth_percent": 0}, "nominal_atomic_percent": {"Sb": 8.0, "Se": 10.0, "Te": 82.0}, "method": "One cell of this glass. A learned potential (a NEP) made a melt of about 100 atoms at 1400 K. The DFT code then cooled it on r²SCAN+rVV10's own forces, from 1200 to 300 K at 14 K/ps under 0.3 GPa, at Γ, with large-core PAW datasets, a cutoff of 300 eV, a smearing of 0.15 eV, steps of 10 fs and a loose convergence of the electrons. It then relaxed the atoms and the volume at 0 K, with its usual datasets. One cell's values scatter about the glass's. The load was chosen to bring six trial glasses near their measured densities when a learned potential cooled them. So fast a quench leaves more disorder than a real glass has, and the composition may really crystallise or unmix. The DFT code calculated the cells in r²SCAN+rVV10 at Γ, without spin. A cell counts as relaxed if no force is over 0.15 eV/Å. A learned potential proposes how the ions follow a strain or a field, and directions in which it slides are pinned. That can leave one cell's modulus a fifth too high. The moduli are Voigt's averages, an upper bound. Neighbours are counted within 0.4 Å of the sum of their covalent radii but not across four-membered rings, and their means are over the atoms. The mean bond length averages each kind of bond's median. The formation energy is from the elements' crystals, in the same build and at the same cutoff but on their own k-meshes, with no correction. The electrons' responses are plain r²SCAN's. ε∞ and the Born charges are by perturbation theory, on a shifted 2×2×2 mesh. The spectrum is the DFT code's, of independent electrons on a 2×2×2 mesh, with the empty bands raised by HSE06's shift. Tauc's line is fitted where α is 100,000 to 400,000 per cm. The index is at 1550 nm, from that spectrum alone. The index leaves out the defects' absorption, below the Tauc gap or under 0.25 eV in r²SCAN. A nearly gapless cell's index can be a fifth from the others'. In plain r²SCAN this cell's gap is 0.69 eV at Γ, but 0.23 eV on the spectrum's mesh, so a gap at Γ overstates its band gap.", "check_against_measurements": "None of these values has been checked against measurements.", "atoms_in_the_cell": {"Sb": 8, "Se": 10, "Te": 82}, "density_g_per_cm3": 5.733, "youngs_modulus_gpa": null, "mean_coordination": 2.34, "mean_bond_length_angstrom": 2.809, "formation_energy_ev_per_atom": 0.083, "refractive_index": 5.151, "bulk_modulus_gpa": null, "shear_modulus_gpa": null, "hse06_gap_between_levels_at_gamma_ev": 0.989, "failures": ["It gave no response to a field. Its gap in r²SCAN is under 0.25 eV, at Γ or on a 2×2×2 mesh, which is too narrow for a response to a field."], "structure_relaxed_by_dft": {"cubic_cell_side_angstrom": 15.243, "positions_angstrom": {"Sb": [[1.527, 11.414, 2.722], [14.308, 7.116, 10.917], [4.652, 0.688, 6.117], [9.824, 4.241, 4.39], [11.1, 7.789, 1.534], [9.89, 2.993, 14.212], [1.135, 14.039, 8.861], [13.104, 12.669, 11.772]], "Se": [[6.089, 7.736, 0.082], [7.811, 4.662, 10.735], [9.299, 0.49, 0.287], [2.646, 6.563, 10.779], [14.47, 14.769, 12.413], [4.16, 6.255, 14.874], [11.671, 3.572, 0.931], [6.196, 10.674, 12.238], [8.769, 12.943, 5.262], [9.794, 9.643, 3.874]], "Te": [[0.916, 8.12, 7.507], [5.714, 4.033, 5.478], [4.454, 1.443, 0.667], [6.908, 2.713, 1.467], [4.85, 12.321, 13.63], [1.359, 5.26, 13.715], [1.787, 14.832, 0.412], [13.355, 8.426, 13.251], [10.191, 6.583, 9.367], [0.358, 13.772, 5.64], [8.158, 1.26, 11.641], [2.326, 10.168, 10.771], [13.638, 3.012, 7.755], [1.689, 2.506, 12.941], [13.766, 9.778, 5.273], [4.8, 13.98, 11.139], [11.482, 14.589, 14.701], [7.214, 6.164, 12.744], [7.014, 7.143, 2.475], [3.35, 12.189, 8.232], [3.609, 13.296, 5.642], [8.798, 14.337, 3.037], [4.008, 4.6, 3.363], [1.16, 11.171, 13.215], [11.949, 0.833, 5.527], [13.167, 4.609, 11.653], [2.87, 1.312, 8.236], [3.632, 7.597, 8.01], [6.019, 10.288, 5.313], [14.876, 8.75, 2.909], [8.567, 13.826, 12.378], [7.358, 9.524, 7.695], [5.369, 1.264, 12.075], [7.825, 6.033, 5.416], [3.917, 4.402, 10.382], [6.068, 5.185, 8.875], [0.878, 6.337, 5.281], [2.879, 9.181, 1.68], [15.11, 1.655, 0.248], [7.493, 1.508, 3.969], [10.738, 5.587, 12.831], [7.862, 12.072, 8.625], [8.534, 8.691, 10.621], [0.81, 10.919, 6.439], [6.434, 0.338, 8.259], [9.072, 5.424, 1.627], [10.549, 12.096, 1.162], [2.267, 4.634, 7.091], [0.573, 3.117, 10.405], [4.405, 8.647, 11.827], [3.901, 13.028, 1.987], [8.465, 11.101, 14.866], [14.053, 1.021, 9.767], [10.645, 11.726, 8.982], [5.213, 10.688, 1.136], [12.931, 13.802, 6.772], [0.965, 2.347, 6.102], [10.128, 8.093, 5.894], [12.89, 10.328, 1.324], [7.031, 14.036, 14.717], [12.743, 5.776, 15.101], [9.246, 3.179, 7.337], [11.052, 11.711, 5.044], [11.912, 6.085, 4.976], [10.538, 10.285, 11.508], [14.355, 11.711, 9.479], [5.558, 4.276, 14.054], [15.081, 12.555, 0.674], [0.378, 5.462, 1.015], [9.698, 8.551, 14.412], [1.875, 14.295, 11.693], [14.474, 3.851, 4.139], [11.259, 3.595, 9.283], [0.648, 8.735, 14.432], [3.008, 2.11, 2.986], [11.736, 0.176, 2.878], [11.709, 1.448, 12.66], [11.035, 14.285, 10.359], [8.919, 0.419, 6.981], [4.586, 7.954, 5.369], [14.503, 1.217, 2.946], [12.527, 7.911, 8.859]]}}, "notes_on_the_results": {"why_null": "Values of youngs_modulus_gpa, bulk_modulus_gpa and shear_modulus_gpa that aren't known to be sound are left out."}, "run_times": ["melt and quench on a learned NEP in LAMMPS, and an anneal on PET-MAD-S 1.6, of which only 4 hot melts are used here, 6 runs (100 atoms): 647 to 1,636 s each on 4 vCPUs (AMD EPYC, Intel Xeon).", "r²SCAN+rVV10 dynamics in the DFT code, for one of a quench's four stages, 16 runs (100 atoms): 173 to 319 s each on one H100.", "r²SCAN+rVV10 relaxation, 4 runs (100 atoms): 497 to 742 s each on 8 vCPUs (Intel Xeon).", "r²SCAN optical spectrum and HSE06 levels in the DFT code, 4 runs (100 atoms): 212 to 355 s each on 16 vCPUs (Intel Xeon).", "r²SCAN+rVV10 elastic constants in the DFT code, with the ions' moves proposed by the learned potential PET-MAD-S 1.6, 4 runs (100 atoms): 269 to 547 s each on 16 vCPUs (AMD EPYC).", "r²SCAN response to a field in the DFT code, 2 runs (100 atoms): 29 to 50 s each on one H100.", "r²SCAN+rVV10 force constants in the DFT code, along moves proposed by the learned potential PET-MAD-S 1.6, 2 runs (100 atoms): 164 to 237 s each on 16 vCPUs (AMD EPYC, Intel Xeon)."]}